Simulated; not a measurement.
{"material": "amorphous Si₇₃Al₁₇Ge₁₀ oxide", "nominal_atomic_percent": {"Al": 5.83, "Ge": 3.43, "O": 65.69, "Si": 25.04}, "how_its_cells_were_made": "The learned potential PET-MAD-S 1.6 cooled 6 melts of about 100 atoms (starting temperature 4200 to 4500 K) at 93 to 99 K/ps, with its pressure corrected to DFT's, to 45% of their starting temperature, and then to 300 K in a few ps. VASP, in r²SCAN+rVV10 without spin, then relaxed each glass's atoms and volume at 0 K. Springs kept the hot anions from pairing. So fast a quench leaves more disorder than a real glass has, and the composition may really crystallise or unmix.", "cell": "Number 6 of 6. One cell's values scatter about the glass's.", "atoms_in_the_cell": {"Al": 6, "Ge": 3, "O": 67, "Si": 26}, "structure": {"method": "A learned potential's quench, last relaxed in r²SCAN+rVV10 by our DFT code.", "cubic_cell_side_angstrom": 11.621, "positions_angstrom": {"Al": [[8.63, 7.6, 4.93], [4.62, 8.4, 5.45], [2.79, 1.38, 4.13], [1.19, 1.01, 1.47], [7.8, 5.15, 6.96], [3.04, 8.17, 3.16]], "Ge": [[0.79, 3.83, 8.77], [0.6, 2.56, 6.17], [11.62, 3.13, 3.23]], "O": [[2.86, 8.72, 5.04], [4.94, 3.07, 1.07], [4.68, 7.55, 3.86], [0.17, 4.21, 5.78], [4.92, 11.33, 2.99], [1.61, 5.32, 8.37], [3.86, 4.62, 5.6], [6.36, 9.15, 2.67], [10.83, 1.53, 6.27], [5.27, 4.6, 3.26], [1.25, 10.82, 4.82], [11.01, 4.77, 3.06], [1.33, 7.1, 3.38], [11.04, 6.46, 6.85], [0.77, 7.91, 8.61], [3.9, 2.63, 3.81], [7.14, 4.17, 1.49], [6.3, 4.47, 6.51], [10.61, 4.81, 0.43], [0.14, 0.02, 2.4], [6.67, 2.28, 3.18], [7.3, 11.39, 3.77], [11.5, 9.25, 3.26], [2.64, 0.65, 2.52], [10.79, 4.15, 8.21], [5.06, 7.59, 6.93], [4.68, 9.26, 8.87], [3.01, 9.67, 2.32], [2.57, 4.83, 3.39], [4.8, 11.57, 7.57], [6.24, 6.72, 1.69], [11.04, 7.06, 1.8], [8.44, 9.12, 5.86], [10.21, 7.26, 4.3], [7.19, 8.49, 8.35], [4.06, 2.02, 10.53], [8.22, 6.85, 6.59], [0.85, 3.64, 10.5], [7.56, 5.97, 11.23], [0.61, 6.27, 10.59], [3.23, 0.78, 5.68], [4.53, 2.56, 7.18], [5.52, 9.82, 5.1], [10.28, 11.32, 4.51], [4.23, 4.9, 8.16], [9.21, 4.51, 6.2], [8.37, 1.53, 5.25], [6.09, 3.95, 10.32], [5.58, 6.59, 9.47], [10.24, 2.26, 3.75], [3.82, 4.73, 10.77], [3.05, 6.96, 9.59], [2.64, 10.07, 7.24], [1.46, 5.15, 1.11], [3.22, 6.99, 1.85], [0.44, 8.87, 6.28], [1.78, 0.87, 11.48], [1.24, 2.31, 4.49], [4.06, 11.41, 0.46], [1.43, 2.55, 7.72], [0.74, 2.66, 1.78], [5.85, 1.17, 5.46], [7.25, 7.09, 4.08], [9.88, 8.5, 7.96], [3.16, 11.3, 9.59], [8.79, 5.98, 1.97], [7.82, 5.23, 8.7]], "Si": [[3.68, 11.08, 2.01], [4.73, 3.38, 11.11], [0.5, 4.91, 11.47], [4.79, 4.13, 6.85], [3.8, 10.55, 8.31], [10.33, 5.6, 1.82], [3.25, 0.61, 10.91], [9.91, 1.22, 4.95], [7.41, 5.73, 1.2], [4.6, 1.11, 6.46], [11.36, 7.67, 3.27], [7.03, 1.24, 4.39], [11.59, 10.78, 3.73], [2.13, 5.95, 2.32], [1.47, 6.65, 9.3], [6.05, 10.38, 3.69], [3.9, 4.2, 4.04], [5.96, 3.45, 2.32], [6.15, 7.58, 3.06], [1.8, 9.68, 5.89], [11.31, 7.95, 7.4], [8.41, 8.35, 7.27], [10.64, 4.9, 6.74], [5.62, 8.06, 8.35], [6.88, 5.33, 9.93], [4.07, 5.72, 9.5]]}}, "density": {"method": "The volume that VASP's r²SCAN+rVV10 gave after the learned potential's quench.", "known_error": "It was 4% from the measured density (root mean square) in 45 oxide glasses and dense films.", "caution": "Some of these results are doubtful; see the notes after them.", "g_per_cm3": 2.31, "notes_on_the_results": {"caution": ["In this cell, 12% of the volume lies over 2.2 Å from any atom, where another cell of this glass has 2%. Such holes can put the density, the conductivity and the dielectric constants far under a dense film's."]}}, "thermal_conductivity": {"method": "Calculated by the harmonic theory of Allen and Feldman, in r²SCAN+rVV10 without spin, by our plane-wave PAW DFT code. That relaxed the cell's atoms again at its volume, to 0.003 eV/Å, and found its force constants by perturbation theory, at 500 eV and Γ. They were interpolated to 4×4×4 wavevectors, with the long-ranged forces of the Born charges. A mode's diffusivity sums its couplings to the others by the heat flux, and we gave that sum's delta function a Gaussian's standard deviation of 1.5 meV, which is four spacings of the lower half of the modes. The modes have Bose–Einstein statistics, and the structure is frozen at every temperature. Anharmonicity, the long free paths of sound waves, any electrons' heat and a film's interfaces are left out.", "known_error": "It usually reads low, and it failed its check on films. For about 55 bulk oxide glasses at room temperature, it gave a median 0.8 of the measured value, and 0.65 to 1.1 for eight in ten. About a quarter of those were measured as diffusivities, which we multiplied by our own heat capacities. For 19 oxide and nitride films the median was 0.8 too, but that range was 0.5 to 1.6, and it predicted the changes between one laboratory's films no better than assuming none. In–Zn and In–Ga–Zn oxides read 0.45 to 0.75, and no oxide of Hf or Zr could be checked. Other temperatures are nearly unchecked, and the cold values can be much lower still, as Si₃N₄'s was at 100 K.", "at_300_k_w_per_m_k": 0.756, "along_x_y_and_z_at_300_k_w_per_m_k": [0.724, 0.73, 0.814], "by_temperature_w_per_m_k": {"100 K": 0.373, "150 K": 0.521, "200 K": 0.624, "250 K": 0.699, "300 K": 0.756, "400 K": 0.834, "500 K": 0.884, "600 K": 0.916}}, "dielectric_response": {"method": "Perturbation theory in r²SCAN+rVV10 by our DFT code, on a shifted 2×2×2 mesh, with the ions' part from the harmonic modes at Γ. One soft mode can dominate that part in a cell.", "known_error": "These weren't themselves checked against measurements. In 356 oxide cells both constants were a median 2% above those of a method in VASP, whose static constant erred by about 25% against measured oxides. That one was 1.6 to 1.8 times too high for five of nine films with much La or Zr, and only 0.4 to 0.6 of the four highest measured constants, those of Nb₂O₅, SrTa₂O₆, LaLuO₃ and a bismuth borate.", "electronic_dielectric_constant": 2.17, "static_dielectric_constant": 4.13, "mean_born_charges_e": {"Al": 2.59, "Ge": 2.98, "O": -1.59, "Si": 3.17}}, "run_times": ["r²SCAN+rVV10 relaxation, perturbation theory with a field and Allen–Feldman sums in our DFT code (102 atoms): 816 s on 16 vCPUs (AMD EPYC)."]}